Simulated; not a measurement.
{"formula": "SrIrAuGa2", "space_group": "P4/nmm", "property": "optical response and colour of a metal", "method": {"name": "r²SCAN", "program": "dft", "known_error": "In our tests on 21 metals, its reflectance near 633 nm missed the measured one by 4 percentage points in the median, but by 19 to 28 in copper, TiN and AuAl₂, and in an earlier test by 38 in VN."}, "notes": ["The spectrum is that of independent particles, without local fields or spin–orbit coupling. The free electrons' damping isn't calculated, but taken as 0.1 eV. The transitions between bands are smeared by 0.1 eV, and their lifetimes, which would smooth peaks and dips, are left out.", "A reflectance is a flat surface's at normal incidence, and the colour is that of its mirror reflection in daylight. They and ε are means over polarisations. The film is free-standing and has that mean ε, and the sunlight is AM1.5G. The sphere is far smaller than the wavelength, and a value for a range is a mean over photon energy.", "r²SCAN puts the filled d bands of Au too high, so any transitions from them begin too low, in a true metal by some tenths of an eV.", "The lowest plasmon is taken as the first energy at which ε₁ rises through zero with an ε₂ under 2, or under 5 if that zero is sharp. The strongest peak of energy loss can lie far higher. Over 8 eV ε₁ often grazes zero, so the plasmon can be many eV wide, and another zero could have counted. Its energy hasn't been tested against measurement."], "values": {"unscreened_plasma_energy_of_free_electrons_eV": 4.7, "least_unscreened_plasma_energy_over_polarisations_eV": 3.82, "polarisation_of_plasmon_and_onset": "across c", "lowest_plasmon_eV": 12.33, "interband_onset_eV": null, "reflectance_percent": {"450 nm": 64, "550 nm": 63, "633 nm": 63, "650 nm": 63}, "permittivity_at_633_nm": {"ε1": -8.0, "ε2": 19}, "interband_ε2": {"0.5 eV": 71, "0.75 eV": 57, "1 eV": 34, "1.25 eV": 25, "1.5 eV": 25, "2 eV": 18, "3 eV": 6.6, "5 eV": 4.4}, "plasmonic_quality_−ε1/ε2_at_633_nm": 0.43, "colour_CIELAB": {"L*": 84, "a*": -1, "b*": 0, "C*": 1}, "sunlight_absorbed_by_an_opaque_piece_percent": 33, "daylight_through_a_10_nm_film_percent": 25, "width_of_hyperbolic_range_eV": 0.0, "absorption_of_a_small_sphere_in_water_um2_per_um3": {"400 to 700 nm": 22, "700 to 1350 nm": 4.9}, "mean_interband_ε2_from_800_to_2500_nm": 40}, "structure": {"origin_choice": 2, "cell": {"a": 4.484, "c": 10.068}, "sites": [["Sr", "2c", 0.25, 0.25, 0.2533], ["Ir", "2c", 0.25, 0.25, 0.6187], ["Au", "2a", 0.75, 0.25, 0], ["Ga", "2b", 0.75, 0.25, 0.5], ["Ga", "2c", 0.25, 0.25, 0.8617]], "relaxed_in": "r²SCAN", "starting_structure": "a calculated one from the Open Quantum Materials Database"}, "ground_state": {"method": "r²SCAN", "program": "dft", "energy_above_hull_meV_per_atom": 41, "magnetic_order": "none"}, "notes_on_the_results": {"notes": ["The free electrons' plasma energy is 4.70 eV (5.1 across c and 3.8 along c). The plasmon is given for light polarised across c, where the crystal conducts best. That polarisation's ε₁ first rises through zero at 4.39 eV, but with an ε₂ of 5.5 that is too damped to count as a plasmon. The lowest zero that is sharp, or has little loss, is the plasmon at 12.33 eV.", "For light polarised across c, the ε₂ of the transitions between bands is already over 1 at 0.3 eV, the lowest energy that is looked at, so no onset is given. A clear window, in which it stays under 1 just above the plasmon, is looked for only where the plasmon lies under 5 eV.", "At 633 nm, depending on the polarisation, it reflects 61% across c and 66% along c, a contrast of 5 points.", "Between 0.5 and 5 eV, a small sphere of it in water absorbs with its most prominent peak at 3.95 eV, where its cross-section for each volume is 79 μm² per μm³ and ε is −1.9 + 3.2i for the polarisation that absorbs most. The sphere's plasmon needs ε₁ near −3.5 and a small ε₂.", "From 4.41 eV to 4.98 eV, ε₁ is negative for one polarisation and positive for another, and that is the widest of several such stretches. But to count as hyperbolic it has to be larger in size than ε₂ in both, and no such range is 0.05 eV wide. Within that stretch it comes nearest at 4.64 eV, where ε is −0.82 + 5.4i across c and 0.99 + 3.5i along c."]}, "run_times": {"this_property": ["r²SCAN single point with independent-particle optics (10 atoms, 294 k-points, 147-point k-mesh for the optics, 157 bands, k·p interpolation between the k-points): 1.7 min on 4 vCPUs (AMD EPYC)."]}}